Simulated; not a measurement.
{"formula": "Na3WO4F", "space_group": "Pnma", "property": "refractive index and optical absorption", "method": {"name": "r²SCAN by independent particles, moved to HSE06's gap, without excitons, local fields, phonons or spin–orbit coupling", "program": "dft", "known_error": "In our tests on 54 crystals with direct gaps over 1.2 eV, it missed the refractive index measured below the gap by 3% on average, while Abbe numbers were about a quarter too high, and absorption near the edge was often only half the measured."}, "notes": ["If p, d or f levels of W form a band edge, spin–orbit coupling mixes them, which can brighten a weak or forbidden transition, though not one that parity forbids.", "The onsets share the error of HSE06's gap. In our tests on 35 oxides of early transition metals to which it gave over 4 eV, HSE06's gap was always wider than the measured one, mostly an edge of absorption, by 1.0 eV on average.", "The remaining notes are on the crystal's structure and ground state.", "In a wide-gap oxide of Ti, V, Nb, Ta, Mo or W, the gap in r²SCAN is typically 0 to 15% below the measured edge of absorption, by our tests."], "values": {"refractive_index_at_long_wavelengths": 1.64, "electronic_permittivity": 2.68, "refractive_index_at_589_nm": 1.66, "birefringence_at_long_wavelengths": 0.003, "birefringence_at_589_nm": 0.003, "abbe_number": 43, "onset_of_direct_absorption_at_1_per_μm_eV": 7.02, "onset_above_band_gap_eV": 0.66, "onset_of_direct_absorption_at_10_per_μm_eV": 7.06, "direct_absorption_at_589_nm_per_μm": 0, "efficiency_of_an_ideal_solar_cell_0.5_μm_thick_by_direct_absorption_percent": 0.0}, "structure": {"cell": {"a": 5.551, "b": 7.505, "c": 12.834}, "sites": [["Na", "4c", 0.2252, 0.25, 0.1079], ["Na", "8d", 0.2234, 0.5414, 0.8199], ["W", "4c", 0.2091, 0.25, 0.5844], ["O", "4c", 0.3244, 0.25, 0.4553], ["O", "4c", 0.3872, 0.25, 0.9205], ["O", "8d", 0.1887, 0.5567, 0.1512], ["F", "4c", 0.0051, 0.25, 0.2686]], "relaxed_in": "r²SCAN", "starting_structure": "a calculated one from the Materials Project"}, "ground_state": {"method": "r²SCAN", "program": "dft", "energy_above_hull_meV_per_atom": 19, "magnetic_order": "none"}, "notes_on_the_results": {"notes": ["Every transition is moved up by 1.15 eV, which makes the least direct gap 6.39 eV, as in HSE06. The band gap in HSE06 is 6.36 eV, and without phonons nothing is absorbed between the two.", "The transition across r²SCAN's least direct gap, at Γ, is forbidden or nearly so: its Kane energy 2|p|²/m is under 0.01 eV. The first transition at that point whose mean Kane energy is 1 eV or more lies 0.99 eV higher.", "Direct absorption that is under 1 per μm, but can still matter in a thick piece, begins at the least direct gap of 6.39 eV.", "The polarisations' onsets lie close together: their spread, from where one reaches 1 per μm to where all do, is 0.02 eV.", "Up to 13 eV, the mean ε₂, smoothed by 0.1 eV, has peaks of 6.8 at 7.4 eV, 3.2 at 10.1 eV and 3.6 at 11.3 eV."]}, "run_times": {"this_property": ["HSE06 single point with band energies (36 atoms, 18 k-points, bands at 8 k-points): 42 s on 16 vCPUs (AMD EPYC).", "r²SCAN single point with independent-particle optics (36 atoms, 36 k-points, 18-point k-mesh for the optics, 276 bands, k·p interpolation between the k-points): 3.3 min on 4 vCPUs (AMD EPYC).", "r²SCAN single point with independent-particle optics (36 atoms, 36 k-points, 1 k-point for the optics, 90 empty bands): 64 s on 4 vCPUs (AMD EPYC).", "Together these used 29 vCPU-minutes."]}}